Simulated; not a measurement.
{"formula": "CsB3O5", "space_group": "P2_12_12_1", "property": "relaxed structure and ground state", "method": {"name": "HSEsol", "program": "dft", "in_general": "The crystal is relaxed with density functional theory in a plane-wave PAW code, using HSEsol, a hybrid of PBEsol with a quarter of exact exchange at short range, with spin. DFT starts from a learned potential's guess (PET-MAD or PET-OMat) where that lies near the starting structure, and from the starting structure too where the guess goes far. A few collinear magnetic orders are tried wherever a moment survives, and the relaxation keeps the starting symmetry unless such an order lowers it. All this is at 0 K, for perfectly ordered crystals, without zero-point energy, spin–orbit coupling, a Hubbard U or long-range dispersion forces. Here r²SCAN relaxes each crystal first and searches its magnetic orders. HSEsol then relaxes it again on a coarser k-mesh, and its energy is corrected to the usual mesh by the change that r²SCAN shows between the two. In HSE06, where we tested it, that leaves an error of about 2 meV per atom in an insulator, and up to 20 in a metal. Where both functionals give a crystal no moments and a gap of over 0.15 eV, and r²SCAN shows that the coarser mesh displaces its structure, that is corrected in the same way.", "caveats": ["HSEsol keeps HSE06's screening length, which HSE06's authors chose partly by its agreement with 13 solids' measured band gaps, and this crystal may have been among them."]}, "values": {"volume_Å3_per_atom": 13.42, "density_g_per_cm3": 3.37, "formation_energy_eV_per_atom": -2.576, "band_gap_eV": 7.19, "least_direct_gap_eV": 7.25, "magnetic_order": "none"}, "structure": {"cell": {"a": 5.847, "b": 8.375, "c": 9.868}, "sites": [["Cs", "4a", 0.0025, 0.2309, 0.134], ["B", "4a", 0.0327, 0.9286, 0.8049], ["B", "4a", 0.0701, 0.1481, 0.6431], ["B", "4a", 0.2345, 0.6248, 0.0344], ["O", "4a", 0.0536, 0.7711, 0.7811], ["O", "4a", 0.0894, 0.5595, 0.9438], ["O", "4a", 0.1289, 0.4844, 0.604], ["O", "4a", 0.1696, 0.033, 0.7373], ["O", "4a", 0.2556, 0.2181, 0.5641]], "relaxed_in": "HSEsol", "starting_structure": "a measured one from the Crystallography Open Database", "before_relaxation": {"space_group": "P2_12_12_1", "cell": {"a": 6.213, "b": 8.521, "c": 9.17}, "sites": [["Cs", "4a", 0.0196, 0.2412, 0.1293], ["B", "4a", 0.0288, 0.9247, 0.8051], ["B", "4a", 0.0755, 0.149, 0.6477], ["B", "4a", 0.2342, 0.629, 0.0306], ["O", "4a", 0.0376, 0.772, 0.7672], ["O", "4a", 0.0857, 0.5656, 0.9435], ["O", "4a", 0.127, 0.4786, 0.5974], ["O", "4a", 0.1679, 0.0306, 0.7449], ["O", "4a", 0.248, 0.2147, 0.5589]]}}, "measured": ["Measured at an unlisted temperature: a = 6.213 Å, b = 8.521 Å and c = 9.170 Å (Krogh-Moe, Acta Crystallographica B, 1974; COD 2105428). The relaxed volume is 0.5% smaller. In the measured cell, the relaxed fractional coordinates put every atom within 0.17 Å of its measured place."], "notes_on_the_results": {"notes": ["Relaxed CsB₃O₅: space group P2_12_12_1, 36 atoms in the primitive cell, 13.42 Å³ per atom, 3.37 g/cm³", "Neighbours: Cs has 10 O at 2.97 to 3.83 Å [2 more O at 4.08 to 4.12 Å]. B1 and B3 have 3 O at 1.35 to 1.39 Å. B2 has 4 O (3 at 1.46 and 1 at 1.47 Å). O1 has 2 B at 1.35 and 1.46 Å (124° apart) and 1 Cs at 2.97 Å. O2 has 2 B at 1.35 and 1.47 Å (126° apart) and 2 Cs at 3.37 and 3.51 Å. O3 has 2 B at 1.39 Å (119° apart) and 3 Cs (1 at 3.22, 1 at 3.23 and 1 at 3.83 Å). O4 has 2 B at 1.36 and 1.46 Å (120° apart) and 2 Cs at 3.05 and 3.10 Å. O5 has 2 B at 1.35 and 1.46 Å (123° apart) and 1 Cs at 3.34 Å. The shortest Cs–B distance is 3.47 Å and Cs–Cs 3.96 Å.", "Formation energy: −2.576 eV per atom, from bcc Cs (space group Im-3m), α-rhombohedral B (space group R-3m) and O₂ molecules.", "Magnetism: no moments.", "r²SCAN had relaxed the crystal to 13.67 Å³ per atom.", "Band gap (HSEsol): 7.19 eV, indirect, from a point near k = (0, 0.33, 0) to Γ. At their nearest, the two edges' k-points lie 0.25 Å⁻¹ apart. The least direct gap is 7.25 eV, at Γ. On this structure r²SCAN's gap is 6.21 eV, and its least direct gap is 6.26 eV. Here k is in the reciprocal axes of the conventional cell."]}, "run_times": {"this_calculation": ["The learned potential PET-MAD, first guess at the structure, which DFT may not use (36 atoms): 16 s on 4 vCPUs (Intel Xeon).", "r²SCAN single point, 3 runs (36 atoms): from 10 s (90 k-points) to 18 s (72 k-points) on 16 vCPUs (AMD EPYC), summing to 43 s.", "r²SCAN single point (36 atoms, 8 k-points): 5 s on 4 vCPUs (AMD EPYC).", "r²SCAN relaxation (36 atoms, 24 k-points, 9 steps): 35 s on 16 vCPUs (Intel Xeon).", "HSEsol relaxation (36 atoms, 8 k-points, 11 steps): 18 min on 16 vCPUs (Intel Xeon).", "r²SCAN single point with band energies, 2 runs (36 atoms, 24 k-points): 15 s (bands at 11 k-points) and 52 s (bands at 58 k-points) on 16 vCPUs (Intel Xeon).", "HSEsol single point (36 atoms, 18 k-points): 64 s on 16 vCPUs (AMD EPYC).", "Together these used 5.8 vCPU-hours."]}}